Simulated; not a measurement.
{"formula": "Ca5Mg3", "space_group": "Cmmm", "property": "plasma frequency and Fermi velocity", "method": {"name": "r²SCAN", "program": "The DFT code and BoltzTraP2 26.3.1", "known_error": "In our tests on 28 metals, its plasma frequencies missed the measured ones by 13% in the median and were mostly too high, most of all in the magnets Fe and FeSn, at 1.7 and 2.6 times the measured."}, "notes": ["BoltzTraP2 interpolated the bands from 2253 irreducible k-points. The sums over the Fermi surface are at 300 K, without spin–orbit coupling. The plasma frequency is Drude's, unscreened. All electrons are taken to have one mean free path λ, which isn't calculated. Correlations that make electrons heavier are left out."], "caution": "The crystal's structure or ground state is in some doubt; see the notes after the results.", "values": {"plasma_frequency_eV": 3.29, "rms_fermi_velocity_1e5_m_per_s": 3.91, "resistivity_times_mean_free_path_1e-16_ohm_m2": 19.6, "lowest_plasma_frequency_eV": 3.08, "highest_plasma_frequency_eV": 3.45, "resistivity_times_mean_free_path_along_best_axis_1e-16_ohm_m2": 18.0, "resistivity_times_mean_free_path_along_worst_axis_1e-16_ohm_m2": 21.4}, "structure": {"cell": {"a": 8.363, "b": 11.462, "c": 5.696}, "sites": [["Ca", "2a", 0, 0, 0], ["Ca", "4e", 0.25, 0.25, 0], ["Ca", "4h", 0.2728, 0, 0.5], ["Mg", "2b", 0.5, 0, 0], ["Mg", "4j", 0, 0.2362, 0.5]], "relaxed_in": "r²SCAN", "starting_structure": "a calculated one from the Alexandria database"}, "ground_state": {"method": "r²SCAN", "program": "dft", "energy_above_hull_meV_per_atom": 48, "magnetic_order": "none"}, "notes_on_the_results": {"notes": ["The plasma frequency is 3.45 eV along b, 3.34 along a and 3.08 along c, with a root mean square of 3.29. On their own k-mesh, these sums have 0.93 states per eV and atom at the Fermi level.", "The resistivity times λ is 18.0 × 10⁻¹⁶ Ω m² along b, 19.6 along a and 21.4 along c, with a harmonic mean of 19.6.", "The remaining notes are on the crystal's structure and ground state.", "Another structure of this formula, one from Alexandria in space group P4/mmm, lies 30 meV per atom below the crystal."]}, "run_times": {"this_property": ["r²SCAN single point with band energies (8 atoms, 192 k-points, bands at 58 k-points): 26 s on 4 vCPUs (Intel Xeon).", "r²SCAN single point with band energies, 8 runs (8 atoms, 192 k-points): from 9 s (bands at 324 k-points) to 68 s (bands at 2,253 k-points) on 16 vCPUs, summing to 3.2 min.", "BoltzTraP2, band interpolation and Boltzmann transport, 5 runs (8 atoms, 9 bands): from 3 s (137 irreducible k-points) to 29 s (2,253 irreducible k-points) on 4 vCPUs (AMD EPYC), summing to 48 s.", "Together these used 56 vCPU-minutes."]}}